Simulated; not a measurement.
{"formula": "Ag3Zn4", "space_group": "Immm", "property": "plasma frequency and Fermi velocity", "method": {"name": "r²SCAN", "program": "The DFT code and BoltzTraP2 26.3.1", "known_error": "In our tests on 28 metals, its plasma frequencies missed the measured ones by 13% in the median and were mostly too high, most of all in the magnets Fe and FeSn, at 1.7 and 2.6 times the measured."}, "notes": ["BoltzTraP2 interpolated the bands from 2500 irreducible k-points. The sums over the Fermi surface are at 300 K, without spin–orbit coupling. The plasma frequency is Drude's, unscreened. All electrons are taken to have one mean free path λ, which isn't calculated. Correlations that make electrons heavier are left out."], "caution": "The crystal's structure or ground state is in some doubt; see the notes after the results.", "values": {"plasma_frequency_eV": 8.81, "rms_fermi_velocity_1e5_m_per_s": 14.2, "resistivity_times_mean_free_path_1e-16_ohm_m2": 9.17, "lowest_plasma_frequency_eV": 8.19, "highest_plasma_frequency_eV": 9.26, "resistivity_times_mean_free_path_along_best_axis_1e-16_ohm_m2": 8.47, "resistivity_times_mean_free_path_along_worst_axis_1e-16_ohm_m2": 10.5}, "structure": {"cell": {"a": 2.984, "b": 3.46, "c": 20.754}, "sites": [["Ag", "2a", 0, 0, 0], ["Ag", "4i", 0, 0, 0.1447], ["Zn", "4i", 0, 0, 0.2835], ["Zn", "4i", 0, 0, 0.4281]], "relaxed_in": "r²SCAN", "starting_structure": "a calculated one from the Alexandria database"}, "ground_state": {"method": "r²SCAN", "program": "dft", "energy_above_hull_meV_per_atom": 29, "magnetic_order": "none"}, "notes_on_the_results": {"notes": ["The plasma frequency is 9.26 eV along b, 8.94 along a and 8.19 along c, with a root mean square of 8.81. On their own k-mesh, these sums have 0.22 states per eV and atom at the Fermi level.", "The resistivity times λ is 8.47 × 10⁻¹⁶ Ω m² along b, 8.76 along a and 10.5 along c, with a harmonic mean of 9.17.", "The remaining notes are on the crystal's structure and ground state.", "Started from a learned potential's guess instead, DFT relaxes the crystal into another form, with space group I4/mmm and 15.28 Å³ per atom, which is 4 meV per atom lower.", "Another structure of this formula, one from OQMD in space group P6_3/m, lies 11 meV per atom below the crystal."]}, "run_times": {"this_property": ["r²SCAN single point with band energies (7 atoms, 392 k-points, bands at 147 k-points): 24 s on 4 vCPUs (Intel Xeon).", "r²SCAN single point with band energies, 8 runs (7 atoms, 392 k-points): from 9 s (bands at 320 k-points) to 14 s (bands at 963 k-points) on 16 vCPUs, summing to 87 s.", "BoltzTraP2, band interpolation and Boltzmann transport, 4 runs (7 atoms): from 10 s (5 bands, 147 irreducible k-points) to 39 s (4 bands, 2,500 irreducible k-points) on 4 vCPUs (AMD EPYC), summing to 71 s.", "Together these used 30 vCPU-minutes."]}}